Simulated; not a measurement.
{"formula": "NdPdScTe3", "space_group": "P2_1/m", "property": "band gap", "method": {"name": "HSE06, without phonons or spin–orbit coupling", "program": "our DFT code", "known_error": "In our tests HSE06 closed several narrow gaps, of up to 0.3 eV, and an optical one of 0.75 eV. A zero can also be false where the real crystal has a lower symmetry."}, "notes": ["The calculation keeps the crystal's symmetry, so it could miss a gap that needs orbitals or charges to order, or atoms to pair.", "The remaining notes are on the crystal's structure and ground state.", "Nd is calculated as trivalent, with its 4f electrons held in the core, so their moment and levels are left out. Its PAW file is pslibrary's, regenerated with an added f projector that was set by agreement with VASP.", "The ground state's values with spin–orbit coupling are our DFT code's without it, plus the changes that VASP finds in r²SCAN, since our DFT code can't add it with our PAW files that hold 4f electrons in the core."], "caution": "Some of these results are doubtful; see the notes after them.", "values": {"band_gap_eV": 0.0}, "structure": {"cell": {"a": 7.861, "b": 4.15, "c": 10.002, "beta": 102.96}, "sites": [["Nd", "2e", 0.2108, 0.25, 0.2955], ["Pd", "2e", 0.0854, 0.25, 0.5925], ["Sc", "2e", 0.6855, 0.25, 0.179], ["Te", "2e", 0.0742, 0.25, 0.8587], ["Te", "2e", 0.5857, 0.25, 0.8642], ["Te", "2e", 0.7094, 0.25, 0.464]], "relaxed_in": "r²SCAN+rVV10", "starting_structure": "a calculated one from the Alexandria database"}, "ground_state": {"method": "r²SCAN+rVV10", "program": "our DFT code", "energy_above_hull_meV_per_atom": 0, "band_gap_eV": 0.0, "band_gap_with_spin_orbit_eV": 0.0, "magnetic_order_without_4f_moments": "none"}, "notes_on_the_results": {"notes": ["The valence and conduction bands overlap, by at least 0.15 eV.", "With spin–orbit coupling a gap may open where bands touch or cross.", "The remaining notes are on the crystal's structure and ground state.", "The ground state's bands, in r²SCAN+rVV10, touch or overlap only slightly, and that functional can close a real gap."]}, "run_times": {"this_property": ["Our DFT code, HSE06 single point with band energies (12 atoms, 48 k-points, bands at 5 k-points): 2.6 min on 16 vCPUs (AMD EPYC).", "Our DFT code, HSE06 single point (12 atoms, 48 k-points): 2.5 min on 16 vCPUs (Intel Xeon).", "Together these used 82 vCPU-minutes."]}}